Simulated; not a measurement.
{"film": "amorphous Y₂Si₂O₇", "guest": "Cd", "method": "Plane-wave PAW DFT in our DFT code, at Γ, in fixed periodic cells with one added atom of the guest. Many starts were proposed by a learned potential, and r²SCAN found every structure here, with a cutoff of 330 eV, coarse grids and a held total spin. Energies are single points at those structures, with a free spin and the program's search for lower electronic states, in r²SCAN, r²SCAN+rVV10 and PBEsol at 570 eV, and in HSE06 and DD-PBE0 at 510 eV. (The cutoffs are smooth, and the program's warnings quote their upper ends, 10% higher.) Another method may prefer another site, spin or path than r²SCAN's. DD-PBE0 is PBE0 with 1/ε∞ of exact exchange, here 0.32. A full shell with a wide gap was tested for a magnetic state only in r²SCAN. There is no spin–orbit coupling, and no thermal or zero-point term. A cell's highest filled and lowest empty Kohn–Sham levels are given where they lie at the guest, shifted for its images, which can put them outside the gap.", "cells": "The film is modelled by 5 periodic cells, with no surface, which were chosen from 8 for a low energy and a wide gap. They were quenched from the melt, with springs to keep hot anions from pairing: 5 by the learned potential NEP89, under 1 GPa, at a median of about 9 K/ps. The learned potential PET-MAD-S 1.6 then annealed each briefly and kept whichever of 210 or more local disturbances lowered it, and r²SCAN+rVV10 relaxed it to zero stress. This record uses 2 of them.", "check_against_measurements": "We found no measured energy of solution or charge level to check these against. Ten ions' bonds in silica, two silicate glasses and As₂Se₃ were a mean of 3.7% from those in X-ray absorption, and mostly too long, which missed our mark of 3%. The measured ions have compensating charges nearby, which these lack, and six are in a glass of another composition.", "known_errors": "Cells scatter by a median 0.14 eV, and in 10 trials another seed's first search moved the stablest energy by a mean of 0.15 eV (each about 6% of a typical one), and at worst by 0.65 eV. In cells four times as large, 9 energies at charge +1 moved by a mean of 0.02 eV (about 1%), 16 at +2 by 0.10 eV (2%), and 10 at higher charges by 0.25 eV (5%), and at worst by 0.53 eV. About a tenth of charged sites have a potential that is centred away from the guest, and can be further off. VASP's r²SCAN, at the same structures, differed from 21 energies of solution by a mean of 0.04 eV (1.5%). A search twice as hard found a site over 0.1 eV lower for 16 of 81 charges, and ended that much higher for 3. Real films have rarer and deeper sites, and other defects, than a few small cells do, and their density may differ.", "film_alone": {"atoms_in_a_cell": {"O": 70, "Si": 20, "Y": 20}, "density_g_per_cm3": 4.04, "r²SCAN_permittivity_at_Γ_as_a_median_of_three_cells": {"static": 10.99, "optical": 3.09}, "gap_at_Γ_eV": {"r²SCAN": 4.9, "r²SCAN+rVV10": 4.79, "PBEsol": 4.26, "HSE06": 6.02, "DD-PBE0": 7.46}}, "definitions": "An energy of solution is that of moving one atom from its own crystal (hcp Cd, relaxed in each semilocal method on a dense mesh), or from the vacuum, to the lowest site found in a cell. Any electrons go to or from the middle of that method's gap. A real contact sets another Fermi level, and each eV higher adds the charge × 1 eV, so a negative energy needn't mean that the metal dissolves. A charge is the whole cell's, and needn't be the guest's oxidation state. Its images are corrected by Kumagai and Oba's scheme. Charges from 0 to +2 were tried. A learned potential relaxed over 100 starts in a cell, in its voids and its bonds, and at each charge r²SCAN relaxed the lowest few and some others. In cell 1 r²SCAN also started from low sites found there for Pd, Bi and Fe. The guest replaces no atom, so a slow reaction with the film could end lower. A charge has values only if r²SCAN leaves no loose electron, hole or spin in the film in at least half of the cells, though the film's own bonds may take up or give a pair of electrons. A level under 0 or over the gap lies in a band. Two of the film's atoms count as bonded up to 0.33 Å over their covalent radii's sum, unless both are Si, Ge, B or P and they share two or more N, O or C neighbours. A bond is listed as broken or made only if their distance also changes by over 0.5 Å, and a metal's contacts with metals, Si or Ge aren't listed.", "stablest_charge_at_mid-gap": {"r²SCAN": "+2", "r²SCAN+rVV10": "+2", "PBEsol": "+2", "HSE06": "+2", "DD-PBE0": "+2"}, "its_mean_energy_of_solution_eV": {"from_its_crystal": {"r²SCAN": -0.28, "r²SCAN+rVV10": -0.53, "PBEsol": -0.01}, "from_the_free_atom": {"r²SCAN": -1.35, "r²SCAN+rVV10": -1.87, "PBEsol": -1.2, "HSE06": -1.36, "DD-PBE0": -1.73}}, "mean_charge_levels_over_the_valence_edge_eV": {"r²SCAN": {"+2/0": 3.36}, "r²SCAN+rVV10": {"+2/0": 3.33}, "PBEsol": {"+2/0": 2.89}, "HSE06": {"+2/0": 4.19}, "DD-PBE0": {"+2/0": 5.07}}, "methods_agree_on": {"the_stablest_charge": true, "the_sign_from_its_crystal": true, "the_sign_from_the_free_atom": true}, "by_charge": {"0": {"mean_from_its_crystal_eV": {"r²SCAN": 1.54, "r²SCAN+rVV10": 1.34, "PBEsol": 1.51}, "mean_from_the_free_atom_eV": {"r²SCAN": 0.47, "r²SCAN+rVV10": 0.01, "PBEsol": 0.32, "HSE06": 0.99, "DD-PBE0": 0.95}, "r²SCAN_lowest_sites": {"cell 1": {"from_its_crystal_eV": 1.35, "film's_bonds_changed": "none", "neighbours_Å": "O 2.43, Si 3.03", "guest's_Bader_charge_e": 0.17, "cell's_moment_μB": 0, "highest_filled_level": {"over_the_film's_valence_edge_eV": 2.57, "share_on_the_guest": 0.52}, "atoms_within_3.6_Å_of_the_guest_xyz": "O -1.54 1.88 0.06; O 0.81 1.94 -2.10; O 1.54 -0.78 -2.46; O -1.54 0.32 -2.58; Si 0.26 -1.63 2.54; O -1.34 -1.58 2.25; O 1.06 -2.55 1.42; O 0.86 -0.22 3.10; O 2.77 1.51 0.81; O -2.96 -1.21 -0.76; Y 2.90 0.70 -1.66; O 0.71 3.14 1.20; Si -2.41 -0.97 -2.25; O -1.86 1.39 2.63; Si -2.23 2.37 1.41"}, "cell 2": {"from_its_crystal_eV": 1.72, "film's_bonds_changed": "none", "neighbours_Å": "O 2.47, O 2.59, Y 2.97", "guest's_Bader_charge_e": 0.17, "cell's_moment_μB": 0, "highest_filled_level": {"over_the_film's_valence_edge_eV": 1.96, "share_on_the_guest": 0.52}, "atoms_within_3.6_Å_of_the_guest_xyz": "O -0.39 -1.85 -1.58; O 1.95 -1.67 -0.37; O 0.16 2.38 -1.27; Y -1.15 1.03 2.53; O 1.30 0.44 -2.65; O 0.71 -0.22 2.91; Si 0.89 -2.69 -1.04; O -3.16 -0.70 0.03; O -0.63 2.93 1.28; Si 0.35 3.32 0.09; Si 0.49 1.90 -2.78; O 3.15 -0.04 1.39; O -2.84 1.68 1.14; Y -2.17 -2.75 -0.39; Si 2.28 0.13 2.76"}}}, "+1": {"mean_from_its_crystal_eV": {"r²SCAN": 1.23, "r²SCAN+rVV10": 0.98, "PBEsol": 1.43}, "mean_from_the_free_atom_eV": {"r²SCAN": 0.16, "r²SCAN+rVV10": -0.35, "PBEsol": 0.24, "HSE06": 0.49, "DD-PBE0": 0.3}, "r²SCAN_lowest_sites": {"cell 1": {"from_its_crystal_eV": 1.03, "charge_correction_in_that_eV": 0.15, "film's_bonds_changed": "none", "neighbours_Å": "O 2.24, O 2.58, O 2.66", "guest's_Bader_charge_e": 0.77, "cell's_moment_μB": 1.0, "guest's_Hirshfeld_moment_μB": 0.52, "highest_filled_level": {"over_the_film's_valence_edge_eV": 2.08, "share_on_the_guest": 0.51}, "lowest_empty_level": {"over_the_film's_valence_edge_eV": 3.17, "share_on_the_guest": 0.49}, "atoms_within_3.6_Å_of_the_guest_xyz": "O -1.51 1.64 0.20; O 1.36 -0.95 -1.98; O 0.79 1.73 -1.86; O -1.49 0.10 -2.28; O 2.74 1.25 0.94; O -1.28 -1.76 2.36; Si 0.30 -1.83 2.70; O 0.71 2.89 1.39; O 1.08 -2.70 1.54; O -2.91 -1.47 -0.56; O 0.91 -0.40 3.18; Y 2.96 0.48 -1.50; Si -2.38 -1.21 -2.06; Y -1.68 2.30 -1.89; Si -2.21 2.13 1.56; O -1.84 1.14 2.77"}, "cell 2": {"from_its_crystal_eV": 1.43, "charge_correction_in_that_eV": 0.11, "film's_bonds_changed": {"broken": {"Y–O": 16, "Si–O": 1}, "made": {"Y–O": 18, "Si–O": 2}}, "neighbours_Å": "O 2.27, O 2.32, O 2.35, O 2.51, Y 3.61", "guest's_Bader_charge_e": 0.83, "cell's_moment_μB": 1.0, "guest's_Hirshfeld_moment_μB": 0.39, "highest_filled_level": {"over_the_film's_valence_edge_eV": 2.27, "share_on_the_guest": 0.4}, "lowest_empty_level": {"over_the_film's_valence_edge_eV": 3.48, "share_on_the_guest": 0.37}, "atoms_within_3.6_Å_of_the_guest_xyz": "O 2.04 -0.01 -1.00; O 0.07 -2.07 -1.03; O -1.80 -0.11 -1.51; O 0.26 -1.24 2.16; O -0.30 2.24 -1.54; O -1.97 -2.32 0.94; Si -1.20 -1.88 2.30; Si -3.20 0.13 -0.73; Y 1.32 0.54 3.03; O -3.13 1.02 0.65; Y -0.58 -1.50 -3.04; O 3.01 0.31 1.63; O -0.87 3.16 1.09; Si 2.98 1.28 -1.26; Si -0.83 3.35 -0.48; O 2.54 2.52 -0.24"}}}, "+2": {"mean_from_its_crystal_eV": {"r²SCAN": -0.28, "r²SCAN+rVV10": -0.53, "PBEsol": -0.01}, "mean_from_the_free_atom_eV": {"r²SCAN": -1.35, "r²SCAN+rVV10": -1.87, "PBEsol": -1.2, "HSE06": -1.36, "DD-PBE0": -1.73}, "r²SCAN_lowest_sites": {"cell 1": {"from_its_crystal_eV": -0.25, "charge_correction_in_that_eV": 0.47, "film's_bonds_changed": {"broken": {"Y–O": 8, "Si–O": 1}, "made": {"Y–O": 5, "Si–O": 1}}, "neighbours_Å": "O 2.15, O 2.17, O 2.25, O 2.40, O 2.41", "guest's_Bader_charge_e": 1.28, "cell's_moment_μB": 0, "highest_filled_level": {"over_the_film's_valence_edge_eV": -0.28, "share_on_the_guest": 0.05}, "atoms_within_3.6_Å_of_the_guest_xyz": "O 2.07 0.33 -0.49; O -0.59 -1.03 1.82; O -0.30 0.48 -2.18; O 0.07 2.40 0.10; O 1.12 -2.09 -0.42; O -2.49 1.49 0.40; Si -1.51 2.67 -0.14; Y -2.45 0.30 2.28; O 2.59 0.13 2.18; Y 2.26 2.45 -0.74; Y 3.08 -1.43 0.59; Y 2.33 -0.60 -2.47; Y -1.35 -3.05 0.91; Si -1.02 1.76 -2.85; Si 0.64 -3.09 -1.59; O -0.65 1.28 3.24"}, "cell 2": {"from_its_crystal_eV": -0.31, "charge_correction_in_that_eV": 0.53, "film's_bonds_changed": {"broken": {"Y–O": 20, "Si–O": 1}, "made": {"Y–O": 19, "Si–O": 2}}, "neighbours_Å": "O 2.18, O 2.23, O 2.24, O 2.26, O 2.36", "guest's_Bader_charge_e": 1.37, "cell's_moment_μB": 0, "atoms_within_3.6_Å_of_the_guest_xyz": "O 2.03 0.06 -0.80; O -1.82 -0.01 -1.30; O 0.08 -2.04 -0.92; O 0.05 -0.74 2.13; O -0.68 1.97 1.10; O -0.15 2.26 -1.49; Si -0.60 3.02 -0.12; O -2.02 -2.13 1.03; Si -1.26 -1.65 2.39; Si -3.25 0.19 -0.57; Y -0.57 -1.41 -2.94; Si 2.97 1.35 -1.10; Y 1.26 0.87 3.13; O 2.97 0.49 1.79; O -3.29 0.94 0.89; Si 0.86 -3.41 -0.61"}}}}, "doubts": ["Some of these results are doubtful; see the notes after them."], "notes_on_the_results": {"doubts": ["At charge 0 in cell 2, a site that was lower only by the film's own settling was passed over.", "At charge +1 in cell 2, the film ends 0.90 eV lower in r²SCAN once the guest is taken out again, and that gain isn't counted.", "At charge +2 in cell 2, the film ends 0.58 eV lower in r²SCAN once the guest is taken out again, and that gain isn't counted."]}, "run_times": ["the guest's starting places, by geometry alone, 2 runs: 11 to 14 s each on 4 vCPUs (AMD EPYC 9755).", "relaxations with a learned potential, and not DFT, 12 runs (111 atoms): 7 to 29 s each on one shared H100.", "relaxations at each charge, in r²SCAN at the searches' cutoff, in our DFT code, 2 runs (111 atoms): 49 to 52 s each on one H100.", "relaxations at each charge, in r²SCAN at the searches' cutoff, in our DFT code, 4 runs (111 atoms): 184 to 589 s each on 4 vCPUs (AMD EPYC 9755).", "relaxations of the film with the guest taken out, in r²SCAN at the searches' cutoff, in our DFT code, 5 runs (110 atoms): 72 to 451 s each on 4 vCPUs (AMD EPYC 9755).", "single points in r²SCAN, with the search for lower states, in our DFT code, 3 runs (110 atoms): 95 to 324 s each on 8 vCPUs (AMD EPYC 9755).", "single points in r²SCAN, then r²SCAN+rVV10, then PBEsol, with the search for lower states, in our DFT code, 8 runs (110 to 111 atoms): 135 to 391 s each on 8 vCPUs (AMD EPYC 9755, Intel Xeon).", "single points in HSE06, then DD-PBE0, with the search for lower states, in our DFT code, 2 runs (110 atoms): 15 to 20 s each on one H200.", "single points in HSE06, then DD-PBE0, with the search for lower states, in our DFT code, 6 runs (111 atoms): 16 to 32 s each on one H100.", "the free atom in r²SCAN, in our DFT code (1 atoms): 21 s on 8 vCPUs (AMD EPYC).", "the free atom in r²SCAN+rVV10, in our DFT code (1 atoms): 33 s on 8 vCPUs (AMD EPYC).", "the free atom in PBEsol, in our DFT code (1 atoms): 8 s on 8 vCPUs (AMD EPYC).", "the free atom in HSE06, in our DFT code (1 atoms): 29 s on 8 vCPUs (AMD EPYC).", "the free atom in DD-PBE0, in our DFT code (1 atoms): 40 s on 8 vCPUs (AMD EPYC 9755).", "the guest's own crystal, relaxed in r²SCAN, in our DFT code (2 atoms): 21 s on 8 vCPUs (AMD EPYC).", "the guest's own crystal, relaxed in r²SCAN+rVV10, in our DFT code (2 atoms): 26 s on 8 vCPUs (AMD EPYC).", "the guest's own crystal, relaxed in PBEsol, in our DFT code (2 atoms): 16 s on 8 vCPUs (AMD EPYC)."]}